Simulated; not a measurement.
{"material": "amorphous SiO₂/largely crystalline HfO₂ with an oxide layer of 50% In and 50% Na", "family": "dipole layers between amorphous silica and largely crystalline hafnia", "design": {"dopant": "Na", "codopant": "In", "share": 50}, "added_cations_1e14_per_cm2": {"In": 3.63, "Na": 3.63}, "method": "Learned potentials made this structure. NEP89 quenched the two films, and PET-MAD relaxed them, and then, with every mass set to 25 u, melted the middle of the stack at 5000 K, held it at 3200 K for 4.5 ps, cooled it to 1400 K in 9 ps and then to 100 K, and relaxed it. r²SCAN at 500 eV (PAW, Γ point, dipole correction) then relaxed it for up to 12 steps, towards 0.12 eV/Å. Atoms tagged 0 stayed where the potentials put them, and those tagged 2 moved as one body. The undoped stacks' and crystalline oxides' values were calculated beforehand in the DFT code, with the same PAW files. A threshold shift is the vacuum step of a blank, which is the same stack with a layer of HfO₂, less this stack's.", "check_against_measurements": "This method missed its check: for six elements, differences between mean shifts were 0.32 V off, where 0.25 was allowed and predicting no change gives 0.44. That supports a large change's direction, and not its size. The other quantities are unchecked. No measured shift was compared for In. No measured shift was compared for Na.", "limits": "There is no silicon channel, gate metal or fixed charge, and the layer was put at the interface by hand. The potentials have no explicit long-range electrostatics. PET-MAD's energies favour large dipoles more than r²SCAN's do, so it probably exaggerates differences between layers. The slab's free faces can set its gap. The melt's height is fixed by an assumed volume for each oxide, which the added thickness mostly repeats.", "note": "This is one small glass. Its step scatters from glass to glass by 0.6 to 1.2 V, depending on the layer, so only the mean of many is a prediction. A state's shares are as the DFT code divides it among the atoms, and another division would give other shares.", "zero_of_the_shifts": "The blank only adds HfO₂ to HfO₂, which should shift nothing, yet its vacuum step lies 0.26 ± 0.05 V from that of the stack with no layer, for an unknown cause. So the zero of these shifts is unsure by about that much, and those from the blank were mostly more negative than the measured ones.", "threshold_shift_of_all_cells_V": {"mean": -0.918, "standard_error": 0.085, "cells": 128, "mean_from_the_stack_with_no_layer": -0.653}, "r2SCAN": {"vacuum_step_hafnia_less_silica_eV": -0.481, "slab_gap_eV": 3.123, "highest_filled_state_shares": {"O": 0.95, "Si": 0.0, "Hf": 0.03, "In": 0.0, "Na": 0.01}, "lowest_empty_state_shares": {"O": 0.56, "Si": 0.03, "Hf": 0.07, "In": 0.32, "Na": 0.02}, "threshold_shift_V": -1.179, "largest_force_left_eV_per_angstrom": 0.428, "dopants": {"In": {"effective_coordination_number": 4.61, "oxygen_bond_angstrom": 2.114, "share_of_its_oxygens_on_Si": 0.38, "share_of_its_oxygens_on_Hf": 0.69}, "Na": {"effective_coordination_number": 4.49, "oxygen_bond_angstrom": 2.45, "share_of_its_oxygens_on_Si": 0.56, "share_of_its_oxygens_on_Hf": 0.56}}, "Si_O_Si_bridges": 43, "oxygens_on_one_Si": 10, "O_O_bonds": 0}, "structure_from_the_learned_potentials": {"cell_angstrom": [10.5, 10.5, 29.0], "elements": "O O O O O O Si O O O O Si O Si O O O O O O Si Si O O O Si O O Si Si O O Si O O O Si Si O O O Si O Si O Si O O O O O Si Si Si O O Si Si O Si O Si O Si O O O Si O O O Si O Hf Hf O O Hf O Hf Hf O O Hf O O Hf O O O O O Hf Hf Hf O O O O O O Hf O Hf O O O Hf O Hf O Hf Hf Hf O O Hf O O O O O O Hf O O O O O O O O Hf O O O Hf Hf O O Hf Hf O O O In In In In O Na Na Na O O O O O Na O", "tags": "0111001010010010101010111001010000101100101101000110011100100100110111011222112211222222211111112221222212221112211111212111122211211221212221111111111111111111", "positions_angstrom": [[5.513, 0.102, 5.717], [9.379, 0.879, 9.998], [1.578, 5.853, 13.285], [6.449, 6.987, 10.288], [1.048, 9.253, 6.481], [4.401, 6.578, 8.605], [4.347, 3.149, 9.863], [0.268, 1.223, 5.676], [4.976, 1.74, 14.119], [9.171, 1.807, 7.662], [7.974, 6.078, 5.548], [3.448, 2.26, 14.042], [6.774, 4.021, 6.526], [9.333, 6.546, 8.29], [3.472, 9.737, 15.152], [2.059, 8.61, 8.794], [8.101, 9.059, 14.205], [5.366, 3.629, 8.608], [9.12, 6.535, 9.886], [2.837, 3.448, 9.168], [5.192, 7.632, 9.541], [8.251, 4.642, 6.326], [4.983, 3.854, 11.14], [7.724, 4.938, 11.407], [4.132, 6.257, 14.436], [6.03, 10.327, 8.731], [4.247, 4.987, 6.563], [6.605, 0.413, 10.092], [10.263, 1.562, 8.815], [2.508, 8.71, 10.338], [8.074, 7.434, 7.735], [4.642, 2.486, 6.309], [9.298, 1.867, 6.042], [9.106, 3.44, 5.604], [1.485, 2.264, 11.036], [2.879, 0.58, 6.216], [7.509, 8.794, 12.74], [1.848, 6.118, 11.646], [4.71, 0.629, 8.19], [7.489, 8.835, 5.621], [2.723, 1.323, 12.938], [4.408, 0.924, 6.6], [1.587, 7.617, 11.139], [2.674, 1.19, 11.332], [7.22, 0.104, 7.678], [3.204, 5.415, 13.427], [5.75, 8.758, 8.494], [9.016, 5.047, 7.716], [2.831, 7.26, 6.66], [3.458, 5.851, 11.862], [2.245, 10.178, 10.943], [1.318, 0.357, 6.596], [1.547, 7.996, 7.387], [1.456, 3.518, 10.018], [3.334, 3.855, 13.756], [1.2, 4.978, 10.693], [7.268, 7.373, 6.301], [4.265, 6.544, 6.983], [8.141, 10.0, 11.859], [5.257, 3.793, 6.995], [1.049, 0.831, 8.133], [7.843, 6.453, 10.958], [5.643, 7.14, 6.341], [7.098, 10.354, 6.066], [3.99, 1.637, 10.493], [4.085, 8.352, 10.49], [0.276, 7.023, 7.669], [7.983, 0.782, 10.916], [8.191, 7.427, 12.191], [0.14, 3.13, 9.159], [8.124, 0.929, 5.404], [7.891, 10.192, 15.344], [5.786, 9.867, 19.933], [0.556, 1.893, 23.165], [0.557, 7.148, 23.164], [5.809, 3.046, 23.587], [0.572, 10.002, 17.928], [4.541, 0.731, 15.943], [9.31, 8.297, 23.588], [9.307, 9.733, 22.06], [0.553, 0.677, 19.459], [9.356, 9.992, 19.908], [2.301, 8.295, 23.59], [7.556, 7.149, 23.169], [7.556, 0.644, 21.579], [4.056, 0.643, 21.577], [2.307, 4.482, 22.067], [5.807, 8.297, 23.596], [9.307, 5.855, 23.537], [4.076, 4.817, 17.586], [5.884, 1.931, 19.783], [6.851, 4.912, 17.453], [6.028, 8.796, 17.928], [9.351, 8.847, 18.049], [7.674, 0.97, 19.53], [0.119, 7.367, 17.519], [7.56, 3.37, 21.772], [4.056, 5.895, 21.582], [0.56, 5.886, 21.584], [7.94, 1.274, 14.93], [0.558, 3.36, 21.775], [4.056, 7.146, 23.168], [5.804, 0.606, 23.534], [2.305, 9.731, 22.058], [6.604, 4.28, 14.513], [0.556, 8.61, 21.765], [2.309, 5.853, 23.538], [5.808, 4.486, 22.062], [0.688, 4.831, 17.794], [4.221, 0.617, 19.526], [9.17, 9.865, 16.246], [5.806, 9.734, 22.064], [9.31, 4.484, 22.066], [7.514, 6.213, 19.251], [5.722, 7.291, 19.264], [9.225, 7.332, 19.677], [2.376, 3.726, 18.116], [7.68, 2.532, 18.006], [2.304, 3.042, 23.595], [2.846, 1.949, 15.541], [4.057, 3.369, 21.778], [2.378, 10.364, 19.942], [2.352, 4.523, 19.883], [5.674, 3.381, 18.408], [5.849, 4.766, 19.916], [9.305, 0.603, 23.532], [4.057, 8.617, 21.779], [0.556, 0.636, 21.58], [9.16, 4.796, 19.585], [0.921, 2.277, 18.163], [7.555, 5.896, 21.584], [3.751, 2.312, 18.516], [7.462, 2.951, 15.828], [9.307, 3.045, 23.592], [5.805, 5.855, 23.536], [4.371, 10.144, 17.736], [7.557, 1.9, 23.161], [0.48, 6.344, 19.228], [7.556, 8.617, 21.777], [2.305, 0.601, 23.53], [4.056, 1.896, 23.163], [9.625, 3.403, 18.201], [2.28, 7.193, 19.232], [5.188, 7.568, 16.446], [7.538, 10.125, 18.12], [6.508, 3.622, 12.473], [4.847, 8.4, 14.536], [5.443, 5.558, 16.012], [4.009, 6.163, 19.504], [6.296, 9.96, 15.83], [10.214, 5.835, 15.863], [2.318, 8.637, 17.479], [0.816, 0.52, 15.866], [7.688, 7.566, 17.681], [7.747, 2.199, 11.603], [9.254, 3.685, 16.239], [5.605, 2.449, 16.588], [5.907, 8.653, 12.839], [8.207, 3.637, 9.613], [9.431, 1.996, 19.695]]}, "structure_after_r2SCAN": {"cell_angstrom": [10.5, 10.5, 29.0], "elements": "O O O O O O Si O O O O Si O Si O O O O O O Si Si O O O Si O O Si Si O O Si O O O Si Si O O O Si O Si O Si O O O O O Si Si Si O O Si Si O Si O Si O Si O O O Si O O O Si O Hf Hf O O Hf O Hf Hf O O Hf O O Hf O O O O O Hf Hf Hf O O O O O O Hf O Hf O O O Hf O Hf O Hf Hf Hf O O Hf O O O O O O Hf O O O O O O O O Hf O O O Hf Hf O O Hf Hf O O O In In In In O Na Na Na O O O O O Na O", "tags": "0111001010010010101010111001010000101100101101000110011100100100110111011222112211222222211111112221222212221112211111212111122211211221212221111111111111111111", "positions_angstrom": [[5.513, 0.102, 5.717], [9.437, 0.785, 9.924], [1.96, 5.862, 13.318], [6.478, 6.885, 10.261], [1.048, 9.253, 6.481], [4.401, 6.578, 8.605], [4.364, 3.109, 9.866], [0.268, 1.223, 5.676], [5.53, 1.898, 13.69], [9.171, 1.807, 7.662], [7.974, 6.078, 5.548], [3.969, 2.252, 13.937], [6.774, 4.021, 6.526], [9.333, 6.546, 8.29], [4.216, 9.768, 14.955], [2.059, 8.61, 8.794], [8.8, 9.134, 13.63], [5.366, 3.629, 8.608], [9.14, 6.48, 9.872], [2.837, 3.448, 9.168], [5.235, 7.601, 9.544], [8.251, 4.642, 6.326], [5.085, 3.692, 11.159], [7.728, 4.669, 11.166], [4.661, 6.104, 14.2], [6.03, 10.327, 8.731], [4.247, 4.987, 6.563], [6.612, 0.508, 10.052], [10.263, 1.562, 8.815], [2.55, 8.694, 10.34], [8.074, 7.434, 7.735], [4.642, 2.486, 6.309], [9.298, 1.867, 6.042], [9.106, 3.44, 5.604], [1.604, 2.252, 11.177], [2.879, 0.58, 6.216], [7.837, 8.608, 12.48], [2.03, 6.073, 11.652], [4.71, 0.629, 8.19], [7.489, 8.835, 5.621], [3.045, 1.253, 13.012], [4.408, 0.924, 6.6], [1.687, 7.559, 11.151], [2.783, 1.146, 11.402], [7.22, 0.104, 7.678], [3.585, 5.357, 13.276], [5.75, 8.758, 8.494], [9.016, 5.047, 7.716], [2.831, 7.26, 6.66], [3.65, 5.782, 11.686], [2.292, 10.142, 11.019], [1.318, 0.357, 6.596], [1.547, 7.996, 7.387], [1.495, 3.467, 10.108], [3.572, 3.798, 13.644], [1.262, 4.924, 10.804], [7.268, 7.373, 6.301], [4.265, 6.544, 6.983], [8.25, 9.506, 11.215], [5.257, 3.793, 6.995], [1.049, 0.831, 8.133], [7.858, 6.22, 10.891], [5.643, 7.14, 6.341], [7.098, 10.354, 6.066], [3.998, 1.575, 10.429], [4.134, 8.353, 10.486], [0.276, 7.023, 7.669], [8.073, 0.546, 10.822], [8.228, 7.068, 12.206], [0.165, 3.082, 9.262], [8.124, 0.929, 5.404], [8.81, 10.019, 14.983], [6.9, 9.611, 19.53], [1.694, 1.626, 22.781], [1.695, 6.881, 22.779], [6.947, 2.779, 23.203], [1.546, 9.867, 17.444], [5.505, 0.631, 15.721], [10.448, 8.03, 23.204], [10.445, 9.466, 21.676], [1.641, 0.415, 19.074], [10.467, 9.719, 19.522], [3.44, 8.028, 23.206], [8.694, 6.882, 22.784], [8.694, 0.377, 21.195], [5.194, 0.376, 21.193], [3.445, 4.215, 21.683], [6.945, 8.03, 23.212], [10.445, 5.588, 23.153], [5.204, 4.579, 17.222], [7.003, 1.678, 19.418], [7.958, 4.682, 17.086], [7.112, 8.584, 17.558], [10.423, 8.589, 17.622], [8.792, 0.723, 19.152], [1.268, 7.16, 17.15], [8.698, 3.103, 21.388], [5.195, 5.628, 21.198], [1.698, 5.619, 21.2], [9.023, 1.121, 14.731], [1.696, 3.094, 21.39], [5.194, 6.879, 22.784], [6.942, 0.339, 23.15], [3.444, 9.464, 21.674], [7.452, 4.131, 14.294], [1.694, 8.343, 21.381], [3.447, 5.586, 23.154], [6.946, 4.219, 21.678], [1.822, 4.592, 17.422], [5.333, 0.383, 19.172], [10.09, 9.376, 15.722], [6.944, 9.467, 21.68], [10.448, 4.217, 21.682], [8.599, 5.953, 18.853], [6.799, 7.028, 18.867], [10.308, 7.081, 19.25], [3.489, 3.437, 17.645], [8.787, 2.326, 17.641], [3.443, 2.776, 23.211], [3.772, 1.986, 15.538], [5.195, 3.102, 21.393], [3.482, 10.079, 19.521], [3.541, 4.231, 19.464], [6.789, 3.134, 18.052], [6.99, 4.509, 19.542], [10.444, 0.336, 23.148], [5.196, 8.35, 21.395], [1.694, 0.37, 21.196], [10.301, 4.548, 19.23], [2.045, 2.061, 17.915], [8.694, 5.629, 21.2], [4.898, 2.038, 18.095], [8.569, 2.851, 15.518], [10.445, 2.778, 23.208], [6.943, 5.588, 23.152], [5.424, 9.918, 17.383], [8.695, 1.633, 22.777], [1.581, 6.097, 18.846], [8.694, 8.35, 21.393], [3.443, 0.334, 23.146], [5.194, 1.629, 22.779], [10.761, 3.164, 17.854], [3.364, 6.959, 18.918], [6.136, 7.378, 16.092], [8.648, 9.909, 17.712], [6.696, 3.277, 12.431], [5.275, 8.158, 14.373], [6.473, 5.395, 15.69], [5.082, 5.893, 19.126], [7.228, 9.879, 15.528], [11.298, 5.641, 15.473], [3.358, 8.568, 17.342], [1.811, 0.016, 15.251], [8.727, 7.327, 17.286], [7.971, 1.79, 11.802], [10.378, 3.525, 15.905], [6.705, 2.22, 16.193], [6.274, 8.718, 12.743], [7.96, 3.402, 9.332], [10.53, 1.737, 19.334]]}, "run_times": ["melt and quench of 2 cells with the learned potential PET-MAD, 64 runs (160 atoms): 1,886 to 6,805 s each on 4 vCPUs (AMD EPYC, Intel Xeon).", "r²SCAN relaxation, 128 runs (160 atoms): 115 to 591 s each on 16 vCPUs (AMD EPYC, Intel Xeon).", "HSE06 single point, 4 runs (160 atoms): 429 to 851 s each on 16 vCPUs (AMD EPYC, Intel Xeon)."]}